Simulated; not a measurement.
{"formula": "NaBa4F10", "space_group": "C2/m", "property": "Bader charges", "method": {"name": "r²SCAN, with Bader's analysis of the density", "program": "our DFT code", "known_error": "In our tests on over 100 crystals, our DFT code's and VASP's mean charges of an element differed by 0.01 e in the median, and by about 0.3 e at most, in perchlorates, where our DFT code's match a calculation with all the electrons."}, "notes": ["Sites are numbered by element in the order of the structure's list, and are given only where an element's atoms differ by 0.05 e or more.", "A Bader charge is not an oxidation state: in a salt it's usually smaller, and in an alloy it also counts how the atoms share the space.", "Our own script averages the atoms' charges, and gives any maximum of the density on a bond between two like atoms of a non-metal or metalloid to those atoms.", "The remaining notes are on the crystal's structure and ground state.", "Where the moments lie on non-metals, the gap in r²SCAN can be far narrower than a hybrid functional's.", "r²SCAN can choose the wrong magnetic order, or give one to a crystal that really has none."], "caution": "The crystal's structure or ground state is in some doubt; see the notes after the results.", "structure": {"cell": {"a": 7.525, "b": 4.374, "c": 16.963, "beta": 96.85}, "sites": [["Na", "2a", 0, 0, 0], ["Ba", "4i", 0.1954, 0, 0.6067], ["Ba", "4i", 0.4138, 0, 0.1804], ["F", "4i", 0.0654, 0, 0.1301], ["F", "4i", 0.1529, 0, 0.447], ["F", "4i", 0.238, 0, 0.7653], ["F", "4i", 0.3757, 0, 0.0115], ["F", "4i", 0.4561, 0, 0.339]], "relaxed_in": "r²SCAN", "starting_structure": "a calculated one from the Alexandria database"}, "values": {"mean_charges_e": {"Na": 0.91, "Ba": 1.72, "F": -0.78}, "charges_of_unlike_sites_e": {"F1": -0.86, "F2": -0.86, "F3": -0.86, "F4": -0.46, "F5": -0.86}, "mean_basin_volumes_Å3": {"Na": 8.3, "Ba": 24.3, "F": 16.6}}, "ground_state": {"method": "r²SCAN", "program": "our DFT code", "energy_above_hull_meV_per_atom": 12, "magnetic_order": "ferromagnetic", "kind_of_order_is_decided_in_this_method": false}, "notes_on_the_results": {"notes": ["The basins leave out 2% of the cell, where the density is under 0.001 electrons per bohr³.", "The remaining notes are on the crystal's structure and ground state.", "The crystal's relaxation began in space group R-3m with 15 atoms in the primitive cell, and didn't keep that symmetry.", "The magnetic order is undecided, since an order that lay near or below parallel spins in rougher runs has no final run on this structure."]}, "run_times": {"this_property": ["Our DFT code, r²SCAN single point with Bader charges (30 atoms, 70 k-points, spin-polarised): 86 s on 16 vCPUs (Intel Xeon)."]}}